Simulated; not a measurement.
{"formula": "FeAl2TeO8", "space_group": "Cmmm", "property": "magnetic ground state among collinear orders", "method": {"name": "r²SCAN+U (U = 2.5 eV on Fe)", "program": "dft", "known_error": "On oxides and halides with a U in our tests, it told rightly whether a magnet has a net moment or is an antiferromagnet in 158 of 184, missed measured ordered moments by 0.3 μB on average, and gave an order to 10 of 11 that really have none. Its competing phases and elements may have used one too. Put on one zero, their energies agreed within 0.13 meV per atom in nine of ten, but about one magnetic run in fifty ended in another state."}, "notes": ["The moments are spins alone, and a site's is that within a sphere whose radius is about 0.4 of its atom's shortest bond.", "A label such as O1 counts that element's sites, in the structure's order.", "The values with spin–orbit coupling rest on a further run, with no atom moved and the spins started along c. All the others leave it out.", "In our tests on oxides, the gap in r²SCAN with a U missed measured ones by 0.5 eV on average, and was about as often too wide as too narrow."], "caution": "Some of these results are doubtful; see the notes after them.", "structure": {"cell": {"a": 6.142, "b": 6.376, "c": 5.813}, "sites": [["Fe", "2a", 0, 0, 0], ["Al", "4l", 0, 0.5, 0.2406], ["Te", "2d", 0, 0, 0.5], ["O", "4g", 0.3005, 0, 0], ["O", "4h", 0.3105, 0, 0.5], ["O", "8n", 0, 0.1952, 0.2476]], "relaxed_in": "r²SCAN+U (U = 2.5 eV on Fe)", "starting_structure": "a calculated one from the Alexandria database"}, "values": {"magnetic_order": "antiferromagnetic", "kind_of_order_is_decided_in_this_method": true, "net_moment_μB_per_formula_unit": 0.0, "site_moments_μB": {"Fe": [1.76, -1.76], "O1": [0.05, -0.05]}, "with_spin_orbit": {"sizes_of_spin_moments_μB": {"Fe": 1.76}}, "without_it_on_the_same_k_points": {"sizes_of_spin_moments_μB": {"Fe": 1.76}}, "list_of_orders": [{"order": "the ground state's order (spins opposed in half of the Fe–Fe pairs at 4.43 Å and all at 5.81 Å)", "energy_meV_per_magnetic_atom": -4.1}, {"order": "spins opposed in half of the Fe–Fe pairs at 4.43 Å and none at 5.81 Å", "energy_meV_per_magnetic_atom": -4.0}, {"order": "spins opposed in all of the Fe–Fe pairs at 4.43 Å and all at 5.81 Å", "energy_meV_per_magnetic_atom": -3.7}, {"order": "spins opposed in all of the Fe–Fe pairs at 4.43 Å and none at 5.81 Å", "energy_meV_per_magnetic_atom": -3.3}, {"order": "parallel spins", "energy_meV_per_magnetic_atom": 0}]}, "ground_state": {"method": "r²SCAN+U", "program": "dft", "energy_above_hull_meV_per_atom": 90}, "notes_on_the_results": {"notes": ["By their coarse meshes of k-points, the list's energies can be several meV off.", "Spins are opposed in half of the Fe–Fe pairs at 4.43 Å and in all at 5.81 Å. The spins form alternating (111) layers, 3.5 Å apart.", "This is the lowest state found from 11 collinear starts. The list's distances and energies, per Fe, are from rougher runs with fewer k-points, on the structure relaxed from parallel spins. With the full k-points, and relaxed only where that promised a gain, this state lies 4.1 meV per Fe below parallel spins. Relaxing this order promised next to no gain, so its structure is the one to which the parallel start relaxed. The list leaves out further states, from −0.7 up.", "The electrons with a U may settle in several states, and this is the lowest that a search found in this cell. With parallel spins, the high-spin state, with moments of up to 3.6 μB, lies 3 meV per atom higher."]}}